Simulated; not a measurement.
{"material": "amorphous P₁₄Se₈₆", "nominal_atomic_percent": {"P": 14.0, "Se": 86.0}, "how_its_cells_were_made": "A learned potential (a NEP) cooled 6 melts of about 100 atoms (starting temperature 1200 K) at 0.7 K/ps, under 0.3 GPa, and another, PET-MAD, annealed them. VASP, in r²SCAN+rVV10 without spin, then relaxed each glass's atoms and volume at 0 K. The melts were cooled under a load, which was chosen to bring six trial glasses near their measured densities. So fast a quench leaves more disorder than a real glass has, and the composition may really crystallise or unmix.", "cell": "Number 5 of 6. One cell's values scatter about the glass's.", "atoms_in_the_cell": {"P": 14, "Se": 86}, "structure": {"method": "A learned potential's quench, last relaxed in r²SCAN+rVV10 by our DFT code.", "cubic_cell_side_angstrom": 14.388, "positions_angstrom": {"P": [[5.31, 9.76, 0.04], [4.18, 11.62, 8.41], [5.48, 6.78, 4.68], [7.85, 14.22, 10.97], [2.7, 8.7, 3.78], [13.17, 1.65, 10.39], [3.59, 6.18, 5.75], [1.67, 2.21, 8.69], [3.25, 5.75, 9.3], [9.11, 6.89, 9.94], [11.8, 2.57, 3.69], [12.58, 3.56, 12.81], [1.91, 10.77, 10.78], [11.35, 13.14, 6.86]], "Se": [[1.42, 3.03, 13.16], [13.97, 8.67, 13.88], [7.45, 0.27, 6.42], [12.8, 5.41, 14.01], [8.96, 12.45, 2.19], [7.94, 8.59, 9.7], [6.86, 14.26, 12.81], [13.08, 13.66, 8.27], [10.94, 1.1, 2.22], [8.65, 8.58, 14.31], [8.43, 5.16, 8.67], [12.67, 7.46, 5.59], [6.46, 2.94, 0.64], [4.36, 12.54, 6.33], [4.2, 0.46, 6.71], [1.36, 5.74, 8.35], [3.44, 8.69, 0.78], [14.03, 9.04, 4.39], [10.38, 2.9, 12.79], [3.81, 0.75, 0.23], [10.17, 11.71, 8.21], [0.89, 0.85, 10.38], [2.81, 3.13, 3.88], [2.61, 2.94, 0.68], [2.05, 12.19, 8.97], [2.17, 6.81, 12.43], [10.49, 0.56, 13.12], [8.73, 1.45, 7.96], [14.35, 12.04, 2.81], [12.78, 7.31, 12.4], [7.33, 12.5, 9.61], [13.73, 1.87, 4.66], [9.8, 9.23, 3.86], [3.85, 12.05, 2.69], [5.47, 5.88, 2.52], [3.64, 7.51, 10.71], [7.32, 6.41, 5.64], [10.55, 4.06, 8.75], [7.38, 1.78, 9.86], [7.08, 9.33, 1.49], [1.86, 13.31, 2.37], [4.79, 9.63, 8.25], [0.98, 12.41, 13.81], [7.36, 1.73, 4.45], [4.99, 12.93, 10.03], [3.87, 2.27, 9.34], [11.26, 11.32, 14.25], [9.28, 6.08, 12.09], [13.73, 1.89, 13.75], [3.64, 6.56, 14.24], [11.75, 9.21, 10.4], [11.37, 7.01, 9.52], [7.02, 3.21, 12.73], [1.86, 0.91, 6.82], [11.93, 4.34, 2.55], [13.36, 9.89, 8.83], [12.84, 1.65, 8.12], [5.06, 5.83, 8.05], [8.41, 9.27, 5.8], [9.41, 10.35, 13.03], [3.88, 3.92, 5.86], [8.28, 3.63, 1.91], [3.52, 4.03, 10.86], [7.0, 5.56, 12.37], [7.75, 5.96, 2.06], [4.73, 11.9, 0.49], [10.79, 13.36, 3.31], [1.55, 9.17, 5.74], [5.96, 0.2, 3.37], [10.25, 2.69, 5.36], [0.13, 11.9, 11.69], [2.54, 6.43, 3.57], [4.93, 8.99, 4.43], [13.49, 3.95, 10.77], [2.56, 14.17, 13.02], [0.98, 8.96, 9.73], [0.61, 3.87, 4.11], [8.53, 11.5, 6.48], [5.78, 9.72, 12.4], [12.44, 11.38, 5.84], [7.13, 12.55, 3.65], [11.38, 4.44, 6.61], [12.28, 9.53, 0.92], [10.17, 14.0, 11.01], [14.17, 12.78, 5.09], [11.01, 7.21, 3.98]]}}, "density": {"method": "The volume that VASP's r²SCAN+rVV10 gave after the learned potential's quench.", "known_error": "It was about 4% under the measured density in 32 chalcogenide glasses and films.", "g_per_cm3": 4.03}, "thermal_conductivity": {"method": "Calculated by the harmonic theory of Allen and Feldman, in r²SCAN+rVV10 without spin, by our plane-wave PAW DFT code. That relaxed the cell's atoms again at its volume, to 0.003 eV/Å, and found its force constants by perturbation theory, at 300 eV and Γ. They were interpolated to 4×4×4 wavevectors, with the long-ranged forces of the Born charges. A mode's diffusivity sums its couplings to the others by the heat flux, and we gave that sum's delta function a Gaussian's standard deviation of 0.37 meV, which is four spacings of the lower half of the modes. The modes have Bose–Einstein statistics, and the structure is frozen at every temperature. Anharmonicity, the long free paths of sound waves, any electrons' heat and a film's interfaces are left out.", "known_error": "It usually reads low, and it failed its check on changes. For about 35 chalcogenide glasses and films at room temperature, it gave a median of about 0.75 of the measured value, and 0.6 to 1.15 for eight in ten. Most bulk selenides read about 0.7, as did Ge₂Sb₂Te₅, the best-measured film, while one laboratory's films and two Te-rich glasses mostly read high. It followed the changes among bulk Ge–Ga–Se glasses, but among like tellurides it did worse than assuming none. Other temperatures are unchecked, and many such glasses soften or crystallise below 600 K.", "cautions": ["Some of these results are doubtful; see the notes after them."], "at_300_k_w_per_m_k": 0.143, "along_x_y_and_z_at_300_k_w_per_m_k": [0.152, 0.14, 0.137], "by_temperature_w_per_m_k": {"100 K": 0.132, "150 K": 0.138, "200 K": 0.141, "250 K": 0.142, "300 K": 0.143, "400 K": 0.144, "500 K": 0.144, "600 K": 0.144}, "notes_on_the_results": {"cautions": ["In this cell, some interpolated modes away from Γ are imaginary, and are left out."]}}, "dielectric_response": {"method": "Perturbation theory in r²SCAN+rVV10 by our DFT code, on one shifted k-point, with the ions' part from the harmonic modes at Γ. One soft mode can dominate that part in a cell.", "known_error": "These weren't checked against measurements, and defect levels in a quenched cell's gap can inflate them. In 99 chalcogenide cells the electronic constant was a median 6% above that of a method in VASP, and the static one 9%. In this cell, the program warned that the k-points may be too few for this response.", "electronic_dielectric_constant": 7.54, "static_dielectric_constant": 11.0, "mean_born_charges_e": {"P": 1.86, "Se": -0.3}}, "run_times": ["r²SCAN+rVV10 relaxation, perturbation theory with a field and Allen–Feldman sums in our DFT code (100 atoms): 1,081 s on 16 vCPUs (AMD EPYC)."]}